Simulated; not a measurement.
{"formula": "Sr4Te3Se", "space_group": "P2/c", "property": "band gap", "method": {"name": "HSE06, without phonons or spin–orbit coupling, but for the values that name the coupling", "program": "dft", "known_error": "In our tests on 150 semiconductors to which it gave 1 to 4 eV, HSE06 missed the measured gap by 0.3 eV on average, and was up to about 1 eV too narrow in ionic ones."}, "notes": ["The change that spin–orbit coupling makes to the gap is from HSE06 made self-consistent with it.", "In our tests on 16 gaps under 4 eV, HSE06 with the coupling was 0.2 eV narrower than measured on average, and it can be 1 eV narrower in an ionic crystal."], "values": {"band_gap_eV": 2.5, "gap_type": "direct", "valence_top_at": "Γ", "conduction_bottom_at": "Γ", "least_direct_gap_eV": 2.5, "band_gap_with_spin_orbit_eV": 2.23, "least_direct_gap_with_spin_orbit_eV": 2.23}, "structure": {"cell": {"a": 8.043, "b": 9.288, "c": 8.033, "beta": 109.49}, "sites": [["Sr", "4g", 0.2538, 0.132, 0.0073], ["Sr", "4g", 0.2621, 0.3814, 0.4977], ["Te", "2e", 0, 0.1258, 0.25], ["Te", "2e", 0, 0.624, 0.25], ["Te", "2f", 0.5, 0.8739, 0.25], ["Se", "2f", 0.5, 0.3772, 0.25]], "relaxed_in": "r²SCAN+rVV10", "starting_structure": "a calculated one from the Alexandria database"}, "ground_state": {"method": "r²SCAN+rVV10", "program": "dft", "energy_above_hull_meV_per_atom": 16, "band_gap_eV": 2.12, "band_gap_with_spin_orbit_eV": 1.88, "magnetic_order": "none"}, "run_times": {"this_property": ["HSE06 single point with band energies (16 atoms, 20 k-points, bands at 3 k-points): 30 s on 32 vCPUs (AMD EPYC).", "HSE06 single point (16 atoms, 8 k-points): 17 s on 16 vCPUs (AMD EPYC).", "HSE06+SOC single point (16 atoms, 8 k-points): 2.1 min on 16 vCPUs (AMD EPYC).", "Together these used 54 vCPU-minutes."]}}